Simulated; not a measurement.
{"formula": "Pb2TeO5", "space_group": "C2/c", "property": "spin–orbit splittings at the band edges", "method": {"name": "r²SCAN with spin–orbit coupling", "program": "dft", "known_error": "In our tests on 11 semiconductors with no atom heavier than tellurium, r²SCAN's split-off energies were typically 5% under the measured ones (in Carrier and Wei, arXiv:cond-mat/0403409), while its gaps are usually too narrow, and its spin splittings have had only one test against measurement (Sakano et al., arXiv:1205.3005)."}, "notes": ["The bands, and so the gap, were made self-consistent with spin–orbit coupling, with no atom moved.", "The crystal has an inversion, which with time reversal keeps every level twofold, so no band's spins are split.", "Coordinates of k are in the reciprocal axes of the conventional cell.", "The remaining notes are on the crystal's structure and ground state.", "The gap in r²SCAN is typically 20 to 30% too narrow, by our tests.", "With spin–orbit coupling a gap in r²SCAN is usually too narrow, so it needn't be nearer the real one than the gap without."], "values": {"r²SCAN_gap_without_the_coupling_eV": 2.7, "r²SCAN_gap_with_the_coupling_eV": 2.57, "valence_top_at": "near k = (0.22, 0, 0.42)", "conduction_bottom_at": "near k = (0.99, 0.32, 0)", "valence_spin_splitting_meV": 0, "valence_spin_splitting_coefficient_α_eV_Å": 0, "conduction_spin_splitting_meV": 0, "conduction_spin_splitting_coefficient_α_eV_Å": 0}, "structure": {"cell": {"a": 13.126, "b": 5.762, "c": 7.564, "beta": 123.87}, "sites": [["Pb", "8f", 0.1587, 0.4906, 0.0026], ["Te", "4a", 0, 0, 0], ["O", "4e", 0, 0.1247, 0.25], ["O", "8f", 0.0553, 0.2978, 0.6282], ["O", "8f", 0.165, 0.1102, 0.1303]], "relaxed_in": "r²SCAN", "starting_structure": "a measured one from the Crystallography Open Database"}, "ground_state": {"method": "r²SCAN", "program": "dft", "energy_above_hull_meV_per_atom": 0, "magnetic_order": "none"}, "notes_on_the_results": {"notes": ["Without the coupling, neither edge is a threefold level that lies clear of the other bands, so no split-off energy is given.", "The remaining notes are on the crystal's structure and ground state.", "The crystal's relaxation began in space group Cc with 16 atoms in the primitive cell, and ended within 0.03 Å of the higher symmetry of space group C2/c."]}, "run_times": {"this_property": ["r²SCAN+SOC single point with band energies (16 atoms, 45 k-points, with a search for the band edges): 3.8 min on 16 vCPUs (AMD EPYC)."]}}